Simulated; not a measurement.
{"formula": "LaCuSb", "space_group": "P-6m2", "property": "electric field gradients and quadrupole couplings", "method": {"name": "r²SCAN", "program": "dft", "known_error": "In our tests on 74 crystals, 83 quadrupole couplings of various elements lay typically 10% from the measured ones, and within 25% four times in five, though small ones can be far off."}, "notes": ["The gradients are for atoms at rest. Vzz is the tensor's principal value of largest size. A coupling is the size of eQVzz/h, for the isotope's tabulated quadrupole moment Q (Stone, IAEA, INDC(NDS)-0833, 2021).", "Spin–orbit coupling is left out, which can move the gradients at and beside Sb. In our tests it moved some heavy elements' by next to nothing, and Bi's in Bi₂Se₃ by over half."], "caution": "Some of these results are doubtful; see the notes after them.", "values": {"sites": {"La": {"Vzz_1e21_V_per_m2": 2.97, "asymmetry": 0.0, "isotope": "139La", "quadrupole_coupling_size_MHz": 14.8, "highest_NQR_line_MHz": 3.17}, "Cu": {"Vzz_1e21_V_per_m2": 1.18, "asymmetry": 0.0, "Vzz_axis": "along c", "isotope": "63Cu", "quadrupole_coupling_size_MHz": 6.3, "highest_NQR_line_MHz": 3.15}, "Sb": {"Vzz_1e21_V_per_m2": -7.69, "asymmetry": 0.0, "isotope": "121Sb", "quadrupole_coupling_size_MHz": 101, "highest_NQR_line_MHz": 30.3}}}, "structure": {"cell": {"a": 4.41, "c": 4.434}, "sites": [["La", "1a", 0, 0, 0], ["Cu", "1d", "1/3", "2/3", 0.5], ["Sb", "1f", "2/3", "1/3", 0.5]], "relaxed_in": "r²SCAN", "starting_structure": "a calculated one from the Alexandria database"}, "ground_state": {"method": "r²SCAN", "program": "dft", "energy_above_hull_meV_per_atom": 124, "magnetic_order": "none"}, "notes_on_the_results": {"notes": ["By Löwdin's projections, Cu's d orbitals hold 9.74 electrons, and dxy + dx²−y² − (dxz + dyz)/2 − dz² is −0.03, with z along the axis of Vzz. These counts move charge from anions to cations, so they compare only between sites with like neighbours, and to about 0.03 electron. A positive imbalance makes Vzz more positive, but uneven p orbitals, which aren't counted, often outweigh it.", "At La and Sb, a coarser mesh of k-points may change the gradient by up to a quarter, or by 0.04 × 10²¹ V/m² where it is small.", "The remaining notes are on the crystal's structure and ground state.", "Another structure of this formula, one built by analogy with a form of LaAuSb, in space group P6_3/mmc, lies 31 meV per atom below the crystal."]}, "run_times": {"this_property": ["r²SCAN single point with electric field gradients (3 atoms, 25×25×25 k-mesh): 16 s on 16 vCPUs (Intel Xeon).", "r²SCAN single point with electric field gradients (3 atoms, 19×19×19 k-mesh): 51 s on 4 vCPUs (Intel Xeon).", "r²SCAN single point (3 atoms, 15×15×15 k-mesh): 61 s on 4 vCPUs (Intel Xeon).", "Together these used 12 vCPU-minutes."]}}